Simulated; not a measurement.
{"formula": "RbGd2AgS4", "space_group": "Cmcm", "property": "orbital make-up of the electronic states", "method": {"name": "r²SCAN+rVV10, with Löwdin's projections of the states", "program": "our DFT code", "known_error": "In our tests on 61 crystals, our DFT code and VASP agreed within 0.05 eV on a centre and 1 point on a share nine times in ten, but another choice of orbitals often changes a share by 10 to 60% of itself, and typically moves a centre by 0.1 eV, or by 0.3 for an early metal's d and 0.7 for a metal's p."}, "notes": ["Our DFT code projects the states on free atoms' orbitals, made orthogonal by Löwdin's method, and our own script averages over energy, so counts and shares are approximate.", "A shell's centre is the mean energy of the middle 80% of its filled states, over all its element's atoms, and its marks are the means around their 10% and 90% points. Its count includes its share of the bonds, so a formally empty shell has one too.", "r²SCAN puts Gd's filled 4f states about 3 eV too high, and its empty ones too low.", "Energies are from the valence-band top, and states are counted down to −12 eV, or −17 for Rb 4p, Gd 5d and S 3p. A shell may have gaps between its marks, so its centre is a mean and needn't be a level. Weight in a distant band can pull a mark far out, and the centre too.", "The shares of the highest filled and the lowest empty state are means over any states that are degenerate with them. Those within 0.3 eV can differ, since a flatter band nearby can outweigh that state.", "The rest of the states lies in shells that aren't named, such as most elements' outer s, or in no orbital, as between the atoms. Most metals' empty p shells aren't projected on, so their neighbours' counts and shares take in part of that weight.", "The d shell of Gd is wide enough to take in part of the neighbours' states, so its weight in the filled states can be too high.", "These states are calculated without spin–orbit coupling, which would split Gd 4f and Rb 4p.", "The remaining notes are on the crystal's structure and ground state.", "The gap in r²SCAN+rVV10 is typically 20 to 30% too narrow, by our tests.", "r²SCAN+rVV10 can choose the wrong magnetic order, or give one to a crystal that really has none."], "values": {"filled_shells": {"Rb 4p": {"electrons_per_atom": 6.0, "centre_eV": -10.18, "lower_mark_eV": -10.4, "upper_mark_eV": -10.1}, "Ag 4d": {"electrons_per_atom": 9.7, "centre_eV": -3.74, "lower_mark_eV": -4.7, "upper_mark_eV": -1.2}, "Gd 5d": {"electrons_per_atom": 1.8, "centre_eV": null, "lower_mark_eV": null, "upper_mark_eV": -1.3}, "Gd 4f": {"electrons_per_atom": 7.1, "centre_eV": -4.65, "lower_mark_eV": -4.7, "upper_mark_eV": -4.5}, "S 3p": {"electrons_per_atom": 4.8, "centre_eV": -2.28, "lower_mark_eV": -4.3, "upper_mark_eV": -0.8}}, "shares_within_0.3_eV_of_the_valence_band_top_percent": {"S 3p": 70, "Ag 4d": 21, "Gd 5d": 4, "Gd 4f": 2, "the rest": 3}, "shares_within_0.3_eV_of_the_conduction_band_bottom_percent": {"Gd 5d": 69, "Gd 4f": 15, "S 3p": 8, "Ag 4d": 1, "the rest": 8}, "shares_of_the_highest_filled_state_percent": {"S 3p": 70, "Ag 4d": 22, "Gd 5d": 3, "Gd 4f": 3, "the rest": 2}, "shares_of_the_lowest_empty_state_percent": {"Gd 5d": 74, "S 3p": 10, "Gd 4f": 6, "Ag 4d": 2, "the rest": 10}}, "structure": {"cell": {"a": 4.083, "b": 13.677, "c": 14.185}, "sites": [["Rb", "4c", 0, 0.1149, 0.25], ["Ag", "4c", 0, 0.8352, 0.25], ["Gd", "8f", 0, 0.368, 0.0642], ["S", "4a", 0, 0, 0], ["S", "4c", 0, 0.4387, 0.25], ["S", "8f", 0, 0.2627, 0.6018]], "relaxed_in": "r²SCAN+rVV10", "starting_structure": "a calculated one, made by putting other elements into a structure from the Materials Project or the Crystallography Open Database and relaxing it with the learned potential PET-OMat"}, "ground_state": {"method": "r²SCAN+rVV10", "program": "our DFT code", "energy_above_hull_meV_per_atom": 13, "magnetic_order": "antiferromagnetic"}, "notes_on_the_results": {"notes": ["Part of Gd 5d lies far down, among the s bands, which pull its lower mark down to −11.9 eV, and can pull its centre too, which comes out at −3.57 eV, so neither is given as a value.", "The highest energy at which Rb 4p holds most of the states is −10.05 eV, and the next band begins 5.15 eV above that."]}, "run_times": {"this_property": ["Our DFT code, r²SCAN+rVV10 single point with density of states (16 atoms, 147 k-points, 784-point k-mesh for the density of states, spin-polarised): 5.6 min on 16 vCPUs (Intel Xeon)."]}}